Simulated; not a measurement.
{"formula": "Co3Se4", "space_group": "C2/m", "property": "magnetic ordering temperature, exchange couplings and magnons", "method": {"name": "r²SCAN linear response, with a classical Monte Carlo", "program": "The DFT code and UppASD 6.0.2"}, "notes": ["The spins are turned slightly, with all the electrons free to relax, and the energy is mapped on E = −Σ J e·e over pairs of unit vectors, so a positive J favours parallel spins.", "The response is on a k-mesh of 384 points, with 152 empty bands and a smearing of 0.1 eV.", "The model leaves out anisotropy, which can hold a collinear order against a small gain.", "The Curie–Weiss temperature is much rougher than an ordering temperature, and can have the wrong sign where couplings compete.", "A coupling's neighbours are the number of such pairs that an atom of its first site has, on average.", "An element's sites are numbered as they come in the structure.", "The remaining notes are on the crystal's structure and ground state.", "A real form can lie above another if it is made at high pressure or temperature. DFT can also misrank two forms, as r²SCAN puts rutile above anatase, and hcp Co above bcc.", "r²SCAN can give a metal moments that are too large, or that the real one lacks, and can choose the wrong order."], "caution": "Some of these results are doubtful; see the notes after them.", "values": {"neel_temperature_K": null, "mean_field_temperature_K": null, "curie_weiss_temperature_K": -287, "model_keeps_the_order": false, "magnon_bandwidth_meV": null, "mean_spins_with_what_they_induce_μB": {"Co1": 2.64}, "chief_couplings": [{"pair": "Co1–Co1", "distance_Å": 3.57, "neighbours": 2, "spins": "opposed", "J_meV": -20.9}, {"pair": "Co1–Co1", "distance_Å": 6.18, "neighbours": 2, "spins": "parallel", "J_meV": -0.5}, {"pair": "Co1–Co1", "distance_Å": 6.41, "neighbours": 4, "spins": "half opposed", "J_meV": -3.1}, {"pair": "Co1–Co1", "distance_Å": 6.45, "neighbours": 2, "spins": "opposed", "J_meV": -2.6}, {"pair": "Co1–Co1", "distance_Å": 6.45, "neighbours": 2, "spins": "parallel", "J_meV": 0.0}, {"pair": "Co1–Co1", "distance_Å": 7.14, "neighbours": 2, "spins": "parallel", "J_meV": 3.0}, {"pair": "Co1–Co1", "distance_Å": 7.14, "neighbours": 4, "spins": "opposed", "J_meV": -0.8}, {"pair": "Co1–Co1", "distance_Å": 8.16, "neighbours": 4, "spins": "half opposed", "J_meV": -3.9}, {"pair": "Co1–Co1", "distance_Å": 10.89, "neighbours": 2, "spins": "opposed", "J_meV": -1.2}, {"pair": "Co1–Co1", "distance_Å": 10.89, "neighbours": 2, "spins": "parallel", "J_meV": -0.5}]}, "structure": {"cell": {"a": 12.323, "b": 3.57, "c": 6.181, "beta": 119.66}, "sites": [["Co", "2a", 0, 0, 0], ["Co", "4i", 0.2544, 0, 0.2438], ["Se", "4i", 0.1337, 0, 0.8035], ["Se", "4i", 0.3633, 0, 0.6968]], "relaxed_in": "r²SCAN", "starting_structure": "a measured one from the Crystallography Open Database"}, "ground_state": {"method": "r²SCAN", "program": "dft", "energy_above_hull_meV_per_atom": 36, "magnetic_order": "antiferromagnetic"}, "notes_on_the_results": {"notes": ["In this calculation it is a metal. The moment on Co2 (0.10 μB) counts as induced, and not as a spin.", "All of one atom's couplings add up to: Co1 +55.8 meV. In such a sum each counts as positive where it favours this order. The model fades them out between 7 and 14 Å, and each sum is of the faded ones, though the chief couplings are given whole. Pairs that the crystal's symmetry relates have different couplings in this order, which no Heisenberg model on a rigid lattice would give. The couplings are therefore averaged, and then add up to: Co1 +50.0 meV. In the model, parallel spins lie 62 meV per spin above this order, with the structure held.", "Cooled in UppASD, the model ends in a spiral or canted state, 1.1 meV per spin below this order. That gain is 4.2% of the cooled state's energy. In that state the Co1–Co1 pairs at 6.41 Å that are opposed in this order have a mean cosine of +0.05, and the Co1–Co1 pairs at 8.16 Å that are parallel in this order have a mean cosine of −0.23. That is for the averaged couplings. With those that were calculated, a small turn lowers this order's energy.", "In a classical Monte Carlo (UppASD) the cooled state orders at 75 K, against 201 K in mean field. Since that state isn't the collinear order that was calculated, neither of its temperatures is given as a value. Couplings from small turns may not hold so far from the calculated order, so they suggest only that turning some spins would lower it.", "The remaining notes are on the crystal's structure and ground state.", "The crystal lies 36 meV per atom above another structure of this formula, one from the Materials Project in space group Fd-3m.", "The ground state's bands, in r²SCAN, touch or overlap only slightly, and that functional can close a real gap."]}, "run_times": {"this_property": ["r²SCAN single point (14 atoms, 80 k-points, spin-polarised, light settings): 12 s on 16 vCPUs (AMD EPYC).", "r²SCAN single point with exchange couplings (14 atoms, 384 k-points, spin-polarised): 58 min on 32 vCPUs (AMD EPYC).", "UppASD, classical Heisenberg Monte Carlo temperature scan with the model's ground state (2 spins and 104 couplings per cell, supercells of some thousands of spins): 46 s on 16 vCPUs (AMD EPYC).", "Together these used 31 vCPU-hours."]}}